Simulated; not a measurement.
{"formula": "Ba2CuZnFe2F14", "space_group": "C2/c", "property": "electric field gradients and quadrupole couplings", "method": {"name": "r²SCAN+U (U = 3 eV on Cu and 2.5 eV on Fe)", "program": "dft", "known_error": "In our tests on 74 crystals, none a known magnet or with a U, 83 quadrupole couplings lay typically 10% from the measured ones, but small ones can be far off, and in four salts with nearly degenerate d orbitals Fe's Mössbauer splittings were mostly 1.6 to 3 times too large."}, "notes": ["The gradients are for atoms at rest. Vzz is the tensor's principal value of largest size. A coupling is the size of eQVzz/h, for the isotope's tabulated quadrupole moment Q (Stone, IAEA, INDC(NDS)-0833, 2021). A site's number counts its element's sites in the structure's order.", "The gradients are those of the magnetic state, whose order, uneven filling of the orbitals or slight distortion can give a site a gradient or an asymmetry that the structure's symmetry forbids. Where it makes a site's atoms differ, the largest is given. An NQR line leaves out the hyperfine field of that order, which would split it.", "The remaining notes are on the crystal's structure and ground state.", "In our tests on five chlorides and bromides, the gap in r²SCAN with a U was up to 1.5 eV too narrow. We have tested no fluoride, whose gap may be several eV too narrow.", "r²SCAN+U can choose the wrong magnetic order, or give one to a crystal that really has none.", "Where Cu is beyond divalent, the gap and the moments can be false: r²SCAN with a U gave both to LaCuO₃, whose films are paramagnetic metals (Wang et al., arXiv:2504.07369, 2025)."], "caution": "The crystal's structure or ground state is in some doubt; see the notes after the results.", "structure": {"cell": {"a": 13.966, "b": 5.196, "c": 14.472, "beta": 91.09}, "sites": [["Ba", "8f", 0.1873, 0.4325, 0.1196], ["Cu", "4a", 0, 0, 0], ["Zn", "4e", 0, 0.9464, 0.25], ["Fe", "8f", 0.1172, 0.4858, 0.3728], ["F", "8f", 0.0061, 0.3838, 0.6637], ["F", "8f", 0.0494, 0.0709, 0.1215], ["F", "8f", 0.0763, 0.3116, 0.4854], ["F", "8f", 0.1108, 0.192, 0.2899], ["F", "8f", 0.1343, 0.2105, 0.953], ["F", "8f", 0.1714, 0.3069, 0.7752], ["F", "8f", 0.2536, 0.0918, 0.589]], "relaxed_in": "r²SCAN+U (U = 3 eV on Cu and 2.5 eV on Fe)", "starting_structure": "a calculated one from the Materials Project"}, "values": {"sites": {"Ba": {"Vzz_1e21_V_per_m2": -4.37, "asymmetry": 0.41, "isotope": "137Ba", "quadrupole_coupling_size_MHz": 25.0, "highest_NQR_line_MHz": 12.8}, "Cu": {"Vzz_1e21_V_per_m2": -23.6, "asymmetry": 0.43, "Vzz_axis": "at 88° to its shortest bond (to F)", "isotope": "63Cu", "quadrupole_coupling_size_MHz": 126, "highest_NQR_line_MHz": 64.7}, "Zn": {"Vzz_1e21_V_per_m2": 3.87, "asymmetry": 0.49, "isotope": "67Zn", "quadrupole_coupling_size_MHz": 11.4, "highest_NQR_line_MHz": 3.28}, "Fe": {"Vzz_1e21_V_per_m2": -2.48, "asymmetry": 0.42}, "F1": {"Vzz_1e21_V_per_m2": -7.35, "asymmetry": 0.74}, "F2": {"Vzz_1e21_V_per_m2": 9.8, "asymmetry": 0.57}, "F3": {"Vzz_1e21_V_per_m2": 9.15, "asymmetry": 0.59}, "F4": {"Vzz_1e21_V_per_m2": 8.02, "asymmetry": 0.3}, "F5": {"Vzz_1e21_V_per_m2": 4.79, "asymmetry": 0.54}, "F6": {"Vzz_1e21_V_per_m2": 5.46, "asymmetry": 0.13}, "F7": {"Vzz_1e21_V_per_m2": 5.54, "asymmetry": 0.37}}}, "ground_state": {"method": "r²SCAN+U", "program": "dft", "energy_above_hull_meV_per_atom": 18, "magnetic_order": "ferrimagnetic", "kind_of_order_is_decided_in_this_method": false}, "notes_on_the_results": {"notes": ["By Löwdin's projections, Cu's d orbitals hold 9.15 electrons, and dxy + dx²−y² − (dxz + dyz)/2 − dz² is −0.77, with z along the axis of Vzz. These counts move charge from anions to cations, so they compare only between sites with like neighbours, and to about 0.03 electron. A positive imbalance makes Vzz more positive, but uneven p orbitals, which aren't counted, often outweigh it.", "The remaining notes are on the crystal's structure and ground state.", "The magnetic order is undecided, since the lowest states are too close to rank with confidence.", "The electrons with a U may settle in several states, and this is the lowest that a search found in this cell."]}, "run_times": {"this_property": ["r²SCAN+U single point with electric field gradients (40 atoms, 80 k-points, spin-polarised): 1.7 min on 16 vCPUs (AMD EPYC).", "r²SCAN+U single point (40 atoms, 80 k-points, spin-polarised): 2.5 min on 16 vCPUs (AMD EPYC).", "Together these used 67 vCPU-minutes."]}}